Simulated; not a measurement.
{"formula": "VCrMnAl", "space_group": "F-43m", "property": "plasma frequency and Fermi velocity", "method": {"name": "r²SCAN", "program": "The DFT code and BoltzTraP2 26.3.1", "known_error": "In our tests on 28 metals, its plasma frequencies missed the measured ones by 13% in the median and were mostly too high, most of all in the magnets Fe and FeSn, at 1.7 and 2.6 times the measured."}, "notes": ["BoltzTraP2 interpolated the bands from 816 irreducible k-points. The sums over the Fermi surface are at 300 K, without spin–orbit coupling. The plasma frequency is Drude's, unscreened. All electrons are taken to have one mean free path λ, which isn't calculated. Correlations that make electrons heavier are left out.", "These are the figures of the magnetic order that is given, and can change much with that order.", "The remaining notes are on the crystal's structure and ground state.", "r²SCAN can give a metal moments that are too large, or that the real one lacks, and can choose the wrong order."], "caution": "Some of these results are doubtful; see the notes after them.", "structure": {"cell": {"a": 5.94}, "sites": [["V", "4a", 0, 0, 0], ["Cr", "4c", 0.25, 0.25, 0.25], ["Mn", "4d", 0.75, 0.75, 0.75], ["Al", "4b", 0.5, 0.5, 0.5]], "relaxed_in": "r²SCAN", "starting_structure": "a calculated one from the Open Quantum Materials Database"}, "values": {"plasma_frequency_eV": 1.13, "rms_fermi_velocity_1e5_m_per_s": 2.69, "resistivity_times_mean_free_path_1e-16_ohm_m2": 110, "spin_polarisation_of_current_percent": -80}, "ground_state": {"method": "r²SCAN", "program": "dft", "energy_above_hull_meV_per_atom": 0, "magnetic_order": "ferrimagnetic"}, "notes_on_the_results": {"notes": ["The mean plasma frequency is 0.36 eV for the majority spin and 1.07 eV for the minority spin, which add in squares. In these sums the two spins have 0.01 and 0.07 states per eV and atom, with root-mean-square velocities of 2.19 and 2.77 × 10⁵ m/s. With one relaxation time, the current's spin polarisation is 80%, in favour of the minority spin.", "In this method it has few carriers, whose number rests on a slight overlap of the bands, so these figures are only rough."]}, "run_times": {"this_property": ["r²SCAN single point with band energies, 6 runs (4 atoms, 16×16×16 k-mesh, spin-polarised): from 19 s (bands at 56 k-points) to 37 s (bands at 320 k-points) on 4 vCPUs (AMD EPYC), summing to 2.7 min.", "r²SCAN single point with band energies (4 atoms, 16×16×16 k-mesh, bands at 816 k-points, spin-polarised): 14 s on 16 vCPUs (AMD EPYC).", "BoltzTraP2, band interpolation and Boltzmann transport, 4 runs (4 atoms, 8 bands): from 5 s (56 irreducible k-points) to 17 s (816 irreducible k-points) on 4 vCPUs (AMD EPYC), summing to 35 s.", "Together these used 17 vCPU-minutes."]}}